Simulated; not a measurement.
{"formula": "Sc2Pt4AlSn", "space_group": "Amm2", "property": "orbital make-up of the electronic states", "method": {"name": "r²SCAN, with Löwdin's projections of the states", "program": "our DFT code", "known_error": "In our tests on 61 crystals, our DFT code and VASP agreed within 0.05 eV on a centre and 1 point on a share nine times in ten, but another choice of orbitals often changes a share by 10 to 60% of itself, and typically moves a centre by 0.1 eV, or by 0.3 for an early metal's d and 0.7 for a metal's p."}, "notes": ["Our DFT code projects the states on free atoms' orbitals, made orthogonal by Löwdin's method, and our own script averages over energy, so counts and shares are approximate.", "A shell's centre is the mean energy of the middle 80% of its filled states, over all its element's atoms, and its marks are the means around their 10% and 90% points. Its count includes its share of the bonds, so a formally empty shell has one too.", "Energies are from the Fermi level, and states are counted down to −12 eV, or −17 for Sc 3d, Al 3p, Sn 5s and Sn 5p. A shell may have gaps between its marks, so its centre is a mean and needn't be a level. Weight in a distant band can pull a mark far out, and the centre too.", "Densities of states are of both spins, and are converged to about 5%, except beside narrow peaks and in dips. Those at the Fermi level are averaged over about 0.1 eV, so beside a steep edge they take in its tail.", "The rest of the states lies in shells that aren't named, such as most elements' outer s, or in no orbital, as between the atoms. Most metals' empty p shells aren't projected on, so their neighbours' counts and shares take in part of that weight.", "The d shell of Sc is wide enough to take in part of the neighbours' states, so its weight in the filled states and at the Fermi level can be too high.", "These states are calculated without spin–orbit coupling, which would split Pt 5d and Sn 5p."], "values": {"filled_shells": {"Sc 3d": {"electrons_per_atom": 1.8, "centre_eV": -2.68, "lower_mark_eV": -5.5, "upper_mark_eV": -0.4}, "Pt 5d": {"electrons_per_atom": 9.0, "centre_eV": -3.61, "lower_mark_eV": -5.3, "upper_mark_eV": -1.9}, "Al 3p": {"electrons_per_atom": 2.2, "centre_eV": -3.83, "lower_mark_eV": -6.8, "upper_mark_eV": -0.6}, "Sn 5s": {"electrons_per_atom": 1.4, "centre_eV": -8.32, "lower_mark_eV": -10.4, "upper_mark_eV": -2.1}, "Sn 5p": {"electrons_per_atom": 2.8, "centre_eV": -4.09, "lower_mark_eV": -6.9, "upper_mark_eV": -0.7}}, "states_at_the_fermi_level_per_eV_per_atom": 0.31, "mean_states_per_eV_per_atom_in_ranges_from_the_fermi_level": {"−1.5 to 0 eV": 0.43, "−0.3 to 0 eV": 0.34, "0 to 0.3 eV": 0.3, "0 to 1.5 eV": 0.42}, "shares_at_the_fermi_level_percent": {"Sc 3d": 30, "Pt 5d": 25, "Al 3p": 16, "Sn 5p": 10, "Sn 5s": 1, "the rest": 17}, "states_at_the_fermi_level_per_eV_per_atom_of_its_element": {"Sc 3d": 0.38, "Pt 5d": 0.16, "Al 3p": 0.41, "Sn 5s": 0.034, "Sn 5p": 0.25}}, "structure": {"cell": {"a": 7.267, "b": 3.463, "c": 11.155}, "sites": [["Sc", "2a", 0, 0, 0], ["Sc", "2b", 0.5, 0, 0.0566], ["Pt", "4c", 0.1933, 0, 0.6559], ["Pt", "4c", 0.2875, 0, 0.41], ["Al", "2a", 0, 0, 0.2721], ["Sn", "2b", 0.5, 0, 0.7843]], "relaxed_in": "r²SCAN", "starting_structure": "a calculated one from the Open Quantum Materials Database"}, "ground_state": {"method": "r²SCAN", "program": "our DFT code", "energy_above_hull_meV_per_atom": 87, "magnetic_order": "none"}, "notes_on_the_results": {"notes": ["Within 1.5 eV of the Fermi level the density of states, per eV and atom and averaged over about 0.1 eV, is highest (0.73) at +1.00 eV. Within 1.5 eV of the Fermi level it is lowest (0.28) at +0.30 eV."]}, "run_times": {"this_property": ["Our DFT code, r²SCAN single point with density of states (8 atoms, 605 k-points, 3,600-point k-mesh for the density of states): 63 s on 16 vCPUs (AMD EPYC)."]}}